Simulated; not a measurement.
{"subject": "a clean grain boundary", "material": "Os (hcp)", "boundary": "(20-25)[1-210] symmetric tilt boundary", "method": "Plane-wave PAW DFT in our DFT code, at 0 K, without vibrations or spin–orbit coupling. The cell is a periodic bicrystal of 66 atoms, with two equivalent boundaries about 12 Å apart. r²SCAN relaxed its atoms (to 0.01 eV/Å, from a shaken start in place of the program's test for saddles) and its third vector, with the other two held at r²SCAN's bulk lattice. The boundary's energy is the bicrystal's excess over the perfect crystal, on the same k-points in the plane. The work of separation is the energy to part one boundary into two faces in the same repeat, so it has no plastic work and no larger reconstruction. The faces are as the cut leaves them, and may keep part of the boundary. r²SCAN relaxed the faces on a coarser mesh, and their energy is on the bicrystal's. The values in PBEsol and RPBE are single points on r²SCAN's structures, scaled evenly to each method's own bulk volume. The bicrystal's mesh has 88 k-points, a Gaussian smearing of 0.15 eV is extrapolated to none, and the smooth cutoff's middle is 540 eV in r²SCAN, 450 eV in PBEsol and 450 eV in RPBE. The search for lower electronic states was on for these energies.", "search": "Potentials only proposed the structures. 3,532 trials, many with annealing, varied the grains' slide and the boundary's number of atoms, in repeats of up to 2 coincidence cells. Most ran on the learned potential NEP89, and the learned potential PET-MAD ranked the best. The first two searches, which were independent, ended on the same energy. r²SCAN relaxed 4 candidates, and this is the lowest that ended soundly, or the simplest within 0.003 J/m² plus 0.7% of it. The cut is the weakest that the potential found among 62 flat and wavy ones, with the two weakest compared in r²SCAN.", "lab_check": "This sort missed its lab check, of clean boundaries in metals. The median of three of our higher-energy boundaries stood for a polycrystal. The energies were measured hot, and ours are at 0 K. Works of separation are unchecked.", "our_tests": "These are of samples from all our crystals. Of 62 boundaries searched again, about three times as long and from other seeds, 4 fell by 3 to 5% in energy and no other by over 1%. In 30, grains 1.7 times as thick changed the energy by 1.3% on average (at most 6.5%), and the excess volume by 0.03 Å (10% of its mean). Relaxing 13 again, with no symmetry and the program's own tolerances and test for saddles, left 12 within 0.5%, while one grain of the other transformed. On six, VASP's r²SCAN was within 3% of our DFT code's in the work of separation, and in the energy within 4%, or 0.003 J/m² for a twin of 0.02.", "doubts": ["Some of these results are doubtful; see the notes after them."], "geometry": {"relation": "The upper grain is the lower one turned by 180° about the boundary's normal.", "disorientation_deg": 72, "lower_grain's_directions": {"x": "[1-210]", "y": "[50-5-4]"}, "r²SCAN_lattice_constants_A": [2.738, 2.738, 4.318], "in_series": ["symmetric tilt about [1-210], at 72° (the tilt angle, which is 0° on (0001))"]}, "boundary_energy_J_m2": {"r²SCAN": 1.959, "PBEsol": 2.007, "RPBE": 1.789}, "work_of_separation_J_m2": {"r²SCAN": 6.21, "PBEsol": 6.6, "RPBE": 5.35}, "agreement": "The methods agree on the sign of the boundary's energy, and span 11% of r²SCAN's value. The methods agree on the sign of the work of separation, and span 20% of r²SCAN's value.", "r²SCAN_plain_faces": {"about": "r²SCAN relaxed the perfect crystal's slab, 14 Å thick or more and in its smallest repeat, at the flat cut on this plane that the potential found weakest. Where the grains' planes differ, it's the mean of their two slabs. The work to those faces is the work of that cleaving less the boundary's energy.", "work_of_cleaving_the_perfect_crystal_J_m2": 7.85, "work_of_separation_to_those_faces_J_m2": 5.89}, "r²SCAN_form": {"about": "A bond joins atoms within 3.28 Å. An atom is disturbed if its nearest shells, of twelve or more atoms, lie, as a root mean square, over a tenth of the shortest bond from their places in either grain. A hole's radius is the distance from its middle to the nearest nucleus. Counts are for one boundary.", "excess_volume_A3_per_A2": 0.2, "repeat_in_coincidence_cells": 1, "repeat's_area_A2": 40.2, "the_boundary's_plane_is": "no mirror or glide plane", "disturbed_atoms_per_nm2": 34.9, "net_bonds_missing_per_nm2": 10.0, "bonds_cut_in_separation_per_nm2": 52.3, "shortest_distances_A": {"bicrystal": {"Os–Os": 2.56}, "bulk": {"Os–Os": 2.68}}, "roomiest_hole's_radius_A": {"bicrystal": 2.12, "bulk": 1.91}}, "r²SCAN_sites": {"about": "The 12 most disturbed of the boundary's unlike sites, and then the bulk's.", "columns": ["element", "height_over_the_boundary_A", "in_each_repeat", "bonds", "shortest_bond_A", "mean_bond_A", "voronoi_volume_A3", "bader_charge_e"], "rows": [["Os", 1.36, 1, 11, 2.56, 2.74, 15.3, 0.01], ["Os", -2.11, 1, 12, 2.7, 2.76, 15.1, 0.04], ["Os", -0.56, 1, 11, 2.6, 2.69, 14.4, 0.0], ["Os", -1.87, 1, 12, 2.62, 2.7, 13.8, -0.03], ["Os", -0.36, 1, 12, 2.64, 2.73, 14.3, -0.02], ["Os", -0.23, 1, 11, 2.61, 2.69, 14.6, 0.01], ["Os", 3.29, 1, 11, 2.56, 2.63, 13.3, -0.04], ["Os", -3.22, 1, 11, 2.62, 2.68, 14.3, 0.01], ["Os", -0.87, 1, 11, 2.63, 2.7, 14.8, 0.04], ["Os", 1.97, 1, 11, 2.59, 2.67, 14.2, 0.01], ["Os", 0.95, 1, 12, 2.6, 2.73, 14.4, 0.0], ["Os", 0.19, 1, 11, 2.61, 2.71, 14.6, -0.05], ["Os", "bulk", null, 12, 2.68, 2.71, 14.0, 0.0]]}, "r²SCAN_other_forms": [{"repeat_in_coincidence_cells": 1, "boundary_energy_J_m2": 2.012, "excess_volume_A3_per_A2": 0.21}, {"repeat_in_coincidence_cells": 1, "boundary_energy_J_m2": 2.041, "excess_volume_A3_per_A2": 0.18}], "r²SCAN_structure": {"about": "The relaxed bicrystal, in Cartesian Å. One boundary lies at z = 11.72, and the other at about 0.", "cell": [[2.738, 0.0, 0.0], [1.369, 14.667, 0.0], [0.0, 0.0, 23.434]], "atoms": ["Os 2.74 3.12 0.19", "Os 1.37 14.10 0.95", "Os 1.37 10.24 1.03", "Os 1.37 5.02 1.36", "Os 1.37 7.78 1.97", "Os 1.37 1.51 2.20", "Os 2.74 12.21 2.34", "Os 2.74 9.72 3.24", "Os 2.74 6.02 3.29", "Os 1.37 14.24 3.59", "Os 2.74 3.42 3.62", "Os 1.37 11.71 4.56", "Os 1.37 7.93 4.61", "Os 1.37 1.53 4.93", "Os 1.37 5.35 5.36", "Os 2.74 13.64 5.82", "Os 2.74 9.84 5.94", "Os 2.74 3.38 6.42", "Os 2.74 7.26 6.78", "Os 2.74 0.87 7.19", "Os 1.37 11.77 7.28", "Os 1.37 5.32 7.96", "Os 1.37 9.25 8.19", "Os 2.74 13.71 8.50", "Os 1.37 2.79 8.62", "Os 2.74 7.28 9.39", "Os 2.74 11.14 9.61", "Os 2.74 0.83 9.84", "Os 2.74 4.63 10.13", "Os 1.37 9.14 10.85", "Os 2.74 13.63 11.15", "Os 1.37 2.65 11.36", "Os 1.37 6.49 11.49", "Os 1.37 11.54 11.91", "Os 2.74 0.57 12.67", "Os 2.74 4.42 12.75", "Os 2.74 9.65 13.08", "Os 2.74 6.89 13.68", "Os 2.74 13.16 13.92", "Os 1.37 2.46 14.06", "Os 1.37 4.95 14.96", "Os 1.37 8.65 15.00", "Os 2.74 0.42 15.31", "Os 1.37 11.25 15.34", "Os 2.74 2.96 16.27", "Os 2.74 6.73 16.33", "Os 2.74 13.13 16.65", "Os 2.74 9.32 17.08", "Os 1.37 1.03 17.53", "Os 1.37 4.83 17.66", "Os 1.37 11.28 18.13", "Os 1.37 7.41 18.49", "Os 1.37 13.80 18.91", "Os 2.74 2.90 19.00", "Os 2.74 9.34 19.68", "Os 2.74 5.42 19.90", "Os 1.37 0.96 20.22", "Os 2.74 11.88 20.33", "Os 1.37 7.39 21.11", "Os 1.37 3.52 21.33", "Os 1.37 13.84 21.56", "Os 1.37 10.04 21.85", "Os 2.74 5.53 22.57", "Os 1.37 1.03 22.87", "Os 2.74 12.02 23.07", "Os 2.74 8.18 23.21"]}, "notes_on_the_results": {"doubts": ["Few or none of the search's random starts led straight to this form, so a lower one may well exist.", "The grains are distorted even in their middles (an atom's neighbours lie up to 0.18 Å from their places), so the two boundaries interact. ", "Its other forms may differ from it only in their grains' thickness.", "In r²SCAN the cleaved cell is spin-polarised."]}, "run_times": ["search for the boundary's low forms, on the learned potential NEP89 (in LAMMPS) and the learned potential PET-MAD, 2 runs: 762 to 769 s each on 16 vCPUs (Intel Xeon).", "r²SCAN relaxation of the bulk, in our DFT code (2 atoms): 34 s on 16 vCPUs (AMD EPYC).", "r²SCAN relaxation of one form of the boundary, with single points of it and of the perfect crystal, in our DFT code, 4 runs (66 to 76 atoms): 360 to 1,047 s each on 16 vCPUs (Intel Xeon).", "r²SCAN single points of the bicrystal and the perfect crystal, in our DFT code (66 atoms): 3,288 s on 16 vCPUs (Intel Xeon).", "search for the weakest cut, on the learned potential PET-MAD (66 atoms): 85 s on 16 vCPUs (Intel Xeon).", "r²SCAN relaxation and single point of the cleaved cell, in our DFT code, 2 runs (66 atoms): 3,404 to 8,127 s each on 16 vCPUs (AMD EPYC, Intel Xeon Platinum 8488C).", "PBEsol relaxation of the bulk, in our DFT code (2 atoms): 21 s on 16 vCPUs (AMD EPYC).", "PBEsol single points of the bicrystal and the perfect crystal, in our DFT code (66 atoms): 31 s on one H100.", "PBEsol single point of the cleaved cell, in our DFT code (66 atoms): 27 s on one H100.", "RPBE relaxation of the bulk, in our DFT code (2 atoms): 18 s on 16 vCPUs (AMD EPYC).", "RPBE single points of the bicrystal and the perfect crystal, in our DFT code (66 atoms): 50 s on one H100.", "RPBE single point of the cleaved cell, in our DFT code (66 atoms): 38 s on one H100.", "r²SCAN single points of the bicrystal and the perfect crystal, in our DFT code, 2 runs (68 to 72 atoms): 69 to 73 s each on one H100.", "search for the perfect crystal's weakest flat cut, on the learned potential PET-MAD (42 atoms): 25 s on 8 vCPUs (AMD EPYC).", "r²SCAN relaxation and single point of the cleaved cell, in our DFT code (42 atoms): 48 s on one H100."]}